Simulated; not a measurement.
{"formula": "K2SmP2S7", "space_group": "C2", "property": "spontaneous polarisation and its reversal", "method": {"name": "r²SCAN+rVV10, by the Berry phase along a path from a relaxed non-polar structure, at 0 K", "program": "Our DFT code, with our own scripts for that structure, the path, the branch and the barrier", "known_error": "In our tests on 22 ferroelectric phases, the polarisation at 0 K was typically 28% from the one measured at finite temperature and usually too high, by half or more in all five with barriers under 5 meV per atom. At worst it was 6.6 times the measured one in SrBi₂Ta₂O₉ and 3.5 times in Sn₂P₂S₆, or 1.9 and 2.3 times other published values, which we took up only after seeing those misses. No measurement tests the barrier or the field."}, "notes": ["The polarisation is the change from the reference, a non-polar structure halfway to the reversed crystal, on the one branch that the Berry phase follows over 7 points of a path from there to the crystal, which are interpolated and not relaxed. It is the charge that this route carries, and one that moves other atoms, or turns whole molecules, can give another size or the opposite sign.", "The reference was relaxed with its symmetry held, and is given with its own axes, origin and order of sites.", "The shifts of the crystal's sites run from the reference to the crystal, and are measured from the mean of the S atoms.", "The reference is the top of the path. Another route could be easier.", "The ideal field comes from the path's steepest slope of the energy against the polarisation, with the whole crystal turning over at once. Real crystals switch at far lower fields, by moving the walls between domains, if they don't break down first.", "References were sought only in the crystal's primitive cell. An antipolar order that needs a larger cell wasn't tried, and could lie far lower, even below the crystal.", "The tests that give the known error had no compound of Sm.", "The remaining notes are on the crystal's structure and ground state.", "Sm is calculated as trivalent, with its 4f electrons held in the core, so their moment and levels are left out. Its PAW file is pslibrary's, regenerated with an added f projector that was set by agreement with VASP.", "Sm's empty 4f level may really lie below the conduction band, and narrow the gap.", "The gap in r²SCAN+rVV10 is usually too narrow, unless a real 4f level lies inside it."], "caution": "Some of these results are doubtful; see the notes after them.", "structure": {"cell": {"a": 22.51, "b": 6.695, "c": 8.484, "beta": 78.05}, "sites": [["K", "4c", 0.0263, 0, 0.2248], ["K", "4c", 0.1942, -0.0314, 0.637], ["Sm", "4c", 0.1558, 0.4847, 0.0482], ["P", "4c", 0.0304, 0.4971, 0.8796], ["P", "4c", 0.2004, 0.03, 0.226], ["S", "4c", 0.024, 0.4942, 0.279], ["S", "4c", 0.0819, 0.2483, 0.8832], ["S", "4c", 0.0821, 0.7446, 0.888], ["S", "4c", 0.2173, 0.4868, 0.7152], ["S", "4c", 0.1447, 0.7919, 0.2926], ["S", "4c", 0.1591, 0.276, 0.3401], ["S", "4c", 0.2166, 0.0917, 0.9824]], "relaxed_in": "r²SCAN+rVV10", "starting_structure": "a calculated one from the Materials Project"}, "values": {"spontaneous_polarisation_μC_per_cm2": 7.5, "switching_barrier_upper_bound_meV_per_atom": 8.4, "polar_well_depth_upper_bound_meV_per_atom": 8.4, "ideal_switching_field_upper_bound_MV_per_cm": 10.6, "its_components_along_the_axes_μC_per_cm2": {"b": -7.5}, "quanta_between_branches_μC_per_cm2": {"b": 17.1}, "shifts_along_the_polarisation_Å": {"K1": 0.13, "K2": 0.34, "Sm": 0.23, "P1": 0.15, "P2": -0.07, "S1": 0.17, "S2": 0.13, "S3": 0.17, "S4": 0.22, "S5": -0.13, "S6": -0.06, "S7": -0.49}, "reference_band_gap_eV": 2.4, "reference_energy_above_the_crystal_meV_per_atom": 8.4, "reference_structure": {"space_group": "C2/m", "cell": {"a": 22.577, "b": 6.62, "c": 8.535, "beta": 101.55}, "sites": [["K", "4i", 0.0305, 0, 0.2724], ["K", "4i", 0.1919, 0, 0.8669], ["Sm", "4i", 0.3422, 0, 0.5411], ["P", "4i", 0.199, 0, 0.2748], ["P", "4i", 0.4689, 0, 0.3817], ["S", "4i", 0.213, 0, 0.5202], ["S", "4i", 0.282, 0, 0.2143], ["S", "4i", 0.4795, 0, 0.7818], ["S", "8j", 0.0824, 0.2491, 0.6088], ["S", "8j", 0.151, 0.2473, 0.1836]]}}, "ground_state": {"method": "r²SCAN+rVV10", "program": "our DFT code", "energy_above_hull_meV_per_atom": 0, "magnetic_order_without_4f_moments": "none"}, "notes_on_the_results": {"notes": ["The path has a gap at every point that was calculated.", "The search went on to far references, which take a large shear, or a shift of over 1.2 Å for some atom or 0.56 Å as a root mean square, but any that DFT was given couldn't be relaxed, or changed too far as it relaxed.", "The remaining notes are on the crystal's structure and ground state.", "The crystal's relaxation moved far from the starting structure."]}, "run_times": {"this_property": ["Our DFT code, r²SCAN+rVV10 relaxation, 5 runs (24 atoms): from 11 s (16 k-points, 2 steps) to 78 s (20 k-points, 24 steps) on 16 vCPUs (AMD EPYC), summing to 2.5 min.", "Our DFT code, r²SCAN+rVV10 single point, 3 runs (24 atoms): from 11 s to 21 s (both of those: 72 k-points) on 16 vCPUs (AMD EPYC), summing to 46 s.", "Our DFT code, r²SCAN+rVV10 single point with band energies, 3 runs (24 atoms, 15 k-points): from 16 s (bands at 50 k-points) to 17 s (bands at 54 k-points) on 16 vCPUs (AMD EPYC), summing to 50 s.", "Our DFT code, r²SCAN+rVV10 single point with Berry-phase polarisation, 7 runs (24 atoms, 48 k-points): 11 to 24 s each on 16 vCPUs, summing to 1.7 min.", "The learned potential PET-OMat, screening of polarisation-switching paths (24 atoms, 2 paths): 23 s on 4 vCPUs (AMD EPYC).", "Together these used 96 vCPU-minutes."]}}